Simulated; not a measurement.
{"step": "SiH3CH3* → CH3* + SiH3*", "covered_by": "Si*, 3 in the cell, or 2.6 a nm²", "face": "NiSi(111)", "about": "Part of a network of reactions for the thermal atomic layer deposition of NiSi on itself. The slab was cut from the crystal at rev-vdW-DF2's lattice (a = 5.156, b = 3.364, c = 5.600 Å), and is 8.2 Å thick, with its lowest 57% of atoms held and Ni and Si outermost. In rev-vdW-DF2 it had the lowest surface energy, by only 1 to 3%, of 39 endings of 9 low-index faces that aren't polar, each in its smallest cell, at chemical potentials midway between those of the film's equilibria with its two neighbouring solids. In rev-vdW-DF2's tests of this slab with Cl, CO and an adatom, a finer k-mesh than the energies' moved an energy of adsorption by up to 0.01 eV (0.8%), a wider cell (where the site was the same) by 0.009 eV (0.7%), and more held layers by 0.03 eV (2.3%), where the percentages are of those energies' mean size.", "method": "Plane-wave PAW DFT in our DFT code. rev-vdW-DF2 made the structures and vibrations, from starts that learned potentials proposed, and r²SCAN+rVV10, optB88-vdW and RPBE are single points on those structures. optB88-vdW is close kin to rev-vdW-DF2, so their agreement shows little. RPBE has no dispersion, so it binds large fragments too weakly, to the slab and to each other. A star marks what is adsorbed. Energies are electronic, with no zero-point energy unless they say so. PET-MAD ran with D3 dispersion. The slab is Ni42Si48, with its lowest 51 atoms held, in a cell of 1.16 nm² by 25 Å, with a dipole correction. Its k-mesh is 2×2 shifted for structures and 3×3 shifted for energies, which are extrapolated from a Gaussian smearing of 0.2 eV. Each energy had a search for lower electronic states. rev-vdW-DF2's also tested for a magnet, and the other methods have spin only where it found one. In a bond or a structure the slab's atoms are marked (s) and the layer's (l), and z is from the slab's highest atom under the layer alone. Atoms count as bonded within 1.22 times the sum of their covalent radii plus 0.1 Å, and hollows of different stacking aren't told apart. Wavenumbers are with the slab held still, so by the reduced mass the stretch of a bond to one of its atoms is too low, by up to about half where that atom is much the lighter. The layer is held still too, so the stretch of a heavy atom's bond to one of its light atoms can be several times too low. The layer serves as the surface. Its atoms stay near their places in the lowest arrangement found in which all touch the slab, and none of the slab's moves by over about 1.8 Å. Each energy is taken against that layer alone. Whatever the equation names is added to the whole layer. Whether such a layer would form, or last at a process's temperature, isn't tested here. Each reactant and product is at its lowest found, in a cell of its own with the whole layer. But SiH3CH3* was sought by landing the free molecule, so a lower form may lie behind a barrier. A path may pass through such a form, and the values still count from the given one.", "the_layer_alone_in_rev-vdW-DF2": {"copies_by_their_bonds": {"Si to 2 Ni and 3 Si": 3}}, "search": "The learned potential PET-MAD began 18 scans and 40 guesses with the bonds half made, and refined the lowest. DFT tried 2 of its lowest paths, and a lower one may exist. Moves between sites are taken to be faster than the step.", "known_errors": ["Against 15 barriers of small molecules on Ru, Rh, Ir and NiAl, derived from measurements (three are those of functionals that match molecular beams, one of them RPBE), the mean absolute error was 0.41 eV (46% of the mean size) in rev-vdW-DF2, 0.50 (55%) in r²SCAN+rVV10, 0.35 (39%) in optB88-vdW and 0.16 (18%) in RPBE. On average rev-vdW-DF2 put the 7 from the gas 0.56 eV (77%) too low, the 5 splittings on the surface 0.29 eV (31%) too low and the 3 recombinations 0.28 eV (22%) too high. In rev-vdW-DF2, 29 differences between them of over 0.2 eV (0.87 on average) were 58% off, and 86% had the right sign. So rev-vdW-DF2 missed our pass mark (0.2 eV and 25%, with differences under 50% off and 85% right in sign). RPBE met it. Trends between faces are barely tested. No measured case had a halogen, a precursor or a large ligand, or was on Mo or a silicide.", "That check is of clean faces. Among spectators only two values were checked, water's binding among O on Ru and CO's barrier to burning among O on Rh (with 0.44 of a layer, against the measured 0.5), and the mean absolute error was 0.18 eV (20% of the mean size) in rev-vdW-DF2, 0.33 (37%) in r²SCAN+rVV10, 0.18 (21%) in optB88-vdW and 0.27 (30%) in RPBE. These are too few for a pass.", "A lower arrangement may exist. A fragment that is no step's reactant has seldom had such a start.", "Of 161 random states and tops on covered faces, a search twice as long from another seed found one lower by over 0.1 eV for 29 (18%), by 1.12 eV at most, and only a higher one for 25. It found one for 1 of the 2 that had none.", "In 14 random cases with no spin in the narrower cells, VASP's r²SCAN+rVV10 gave the saddles' heights over their two ends within 0.008 eV of this program's on average (1.0% of their mean size), and 0.04 eV at worst."], "outcome": "The top is a saddle that was converged on DFT's forces, with a negative curvature along its mode. DFT relaxations from its two sides gave the structures before and after it. Those could stop at 0.05 eV/Å, so either may be a shelf and no true minimum.", "top_above_the_reactants_eV": {"covered": {"rev-vdW-DF2": 1.41, "r²SCAN+rVV10": 1.42, "optB88-vdW": 1.56, "RPBE": 1.85, "range": "0.44 eV, 28% of their mean size (0.15 eV without RPBE)"}, "clean": {"r²SCAN+rVV10": 1.28, "optB88-vdW": 1.41, "RPBE": 1.51}}, "top_above_the_free_molecule_eV": {"covered": {"rev-vdW-DF2": 1.1, "r²SCAN+rVV10": 1.11, "optB88-vdW": 1.17, "RPBE": 1.99, "range": "0.89 eV, 66% of their mean size (0.07 eV without RPBE)", "signs": "agree"}, "clean": {"r²SCAN+rVV10": 0.86, "optB88-vdW": 0.99, "RPBE": 1.66}}, "top_above_the_products_eV": {"covered": {"rev-vdW-DF2": 2.19, "r²SCAN+rVV10": 2.36, "optB88-vdW": 2.3, "RPBE": 2.57, "range": "0.38 eV, 16% of their mean size (0.17 eV without RPBE)"}, "clean": {"r²SCAN+rVV10": 2.67, "optB88-vdW": 2.61, "RPBE": 2.65}}, "reaction_energy_eV": {"covered": {"rev-vdW-DF2": -0.78, "r²SCAN+rVV10": -0.94, "optB88-vdW": -0.74, "RPBE": -0.72, "range": "0.22 eV, 28% of their mean size (0.20 eV without RPBE)", "signs": "agree"}, "clean": {"rev-vdW-DF2": -1.2, "r²SCAN+rVV10": -1.39, "optB88-vdW": -1.2, "RPBE": -1.14}}, "rise_of_the_top_from_the_clean_face_eV": {"r²SCAN+rVV10": 0.25, "optB88-vdW": 0.18, "RPBE": 0.33, "signs": "agree"}, "rates": {"about": "By transition-state theory, at kT/h over the highest in free energy of the top and the two sides, with no tunnelling, diffusion or count of equivalent paths. Where two fragments meet, a constant is per site, and is to be multiplied by both coverages. The adsorbate's atoms vibrate harmonically on a rigid slab, with imaginary modes and those under 50 cm⁻¹ raised to that, which understates the entropy of what is loosely bound. They leave out the layer's own vibrations and the entropy of its arrangements.", "°C": [200, 300, 400], "forward": {"rev-vdW-DF2_zero_point_change_to_the_top_eV": -0.05, "rev-vdW-DF2_prefactor_over_the_top_at_300_°C_per_s": "1.3e+10", "log10_rate_constant_per_s": {"rev-vdW-DF2": [-4.3, -1.9, -0.1], "r²SCAN+rVV10": [-4.5, -2.0, -0.2], "optB88-vdW": [-5.9, -3.2, -1.2], "RPBE": [-9.0, -5.7, -3.4], "range": [4.7, 3.8, 3.3], "range_without_RPBE": [1.6, 1.3, 1.1]}}, "backward": {"rev-vdW-DF2_zero_point_change_to_the_top_eV": -0.03, "rev-vdW-DF2_prefactor_over_the_top_at_300_°C_per_s": "7.6e+10", "log10_rate_constant_per_s": {"rev-vdW-DF2": [-12.1, -8.1, -5.3], "r²SCAN+rVV10": [-13.9, -9.6, -6.6], "optB88-vdW": [-13.3, -9.1, -6.1], "RPBE": [-16.1, -11.4, -8.1], "range": [4.0, 3.3, 2.8], "range_without_RPBE": [1.8, 1.5, 1.3]}}, "from_the_gas": {"about": "Of an ideal gas that is trapped at every collision, and then either leaves or takes this step, on 15 sites a nm².", "collisions_per_site_and_s_at_10_Pa": [12000.0, 11000.0, 10000.0], "log10_chance_per_collision": {"rev-vdW-DF2": [-16.0, -13.9, -12.4], "r²SCAN+rVV10": [-16.2, -14.1, -12.6], "optB88-vdW": [-16.9, -14.6, -13.0], "RPBE": [-25.6, -21.8, -19.2], "range": [9.6, 7.9, 6.8], "range_without_RPBE": [0.9, 0.7, 0.6]}}}, "in_rev-vdW-DF2": {"apart": {"SiH3CH3*": "no bond to the slab", "CH3*": "C to 1 Si", "SiH3*": "Si to 1 Si"}, "along_the_path": {"before": {"eV_against_the_top_on_the_structures_mesh": -1.4, "parting_C1–Si5_Å": 1.88, "bonded": "no bond to the slab"}, "top": {"eV_against_the_top_on_the_structures_mesh": 0.0, "parting_C1–Si5_Å": 2.29, "bonded": "C to 1 Si; Si to 1 Ni and 1 Si; H to 1 Ni"}, "after": {"eV_against_the_top_on_the_structures_mesh": -1.25, "parting_C1–Si5_Å": 3.28, "bonded": "C to 1 Si; Si to 1 Ni and 1 Si"}}, "at_the_top": {"bonds_to_the_slab_Å": {"C1–Si(s)": [2.1], "Si5–Ni(s)": [2.25], "Si5–Si(s)": [2.53], "H8–Ni(s)": [1.71]}, "own_bonds_Å": {"C1–H2": 1.1, "C1–H3": 1.11, "C1–H4": 1.1, "C1–Si5": 2.29, "Si5–H6": 1.49, "Si5–H7": 1.49, "Si5–H8": 1.64}, "bader_charge_e": -0.31, "bader_charges_e": {"C1": -0.72, "H2": 0.04, "H3": 0.05, "H4": 0.04, "Si5": 2.07, "H6": -0.64, "H7": -0.64, "H8": -0.51}, "work_function_eV": {"the_layer_alone": 4.85, "with_it": 4.45}, "wavenumbers_cm-1": "236i 106 144 173 271 286 363 483 539 595 706 720 795 870 994 1201 1343 1361 1376 2139 2172 2753 2922 3032", "structure_Å": "C1 0.00 0.00 1.98; H2 -0.37 0.97 2.33; H3 -0.88 -0.60 1.67; H4 0.38 -0.59 2.83; Si5 2.24 0.46 1.97; H6 1.93 1.50 2.99; H7 2.68 -0.82 2.59; H8 3.63 1.06 1.36; Si(s) 0.69 0.11 0.00; Ni(s) 2.84 0.92 -0.15"}}, "notes": ["SiH3CH3* is taken as it lands from the gas, with no full bond from its Si to the slab. A form with one may be much lower, and may be the one in which it lands on another face.", "The two faces' tops are bound in unlike ways, so their difference includes a change of path.", "In RPBE the reactant lies above the free molecule at this structure, so barriers and rates from that state mean little there."], "run_times": ["a search for a fragment's layers with the learned potential PET-MAD (111 atoms): 1,681 s on 16 vCPUs (AMD EPYC).", "anneals by molecular dynamics, and relaxations with a learned potential, and not DFT (93 atoms): 109 s on one shared H100.", "relaxations with a learned potential, and not DFT (93 atoms): 1 s on one shared H100.", "rev-vdW-DF2 relaxation of a slab in our DFT code, 3 runs (93 atoms): 56 to 71 s each on 16 vCPUs (AMD EPYC).", "rev-vdW-DF2 single point on a slab in our DFT code, with a search for lower electronic states, 3 runs (93 to 101 atoms): 19 to 553 s each on 16 vCPUs (AMD EPYC, Intel Xeon).", "a search for a fragment's poses with the learned potential PET-MAD (101 atoms): 448 s on 16 vCPUs (Intel Xeon).", "a search for a step's saddles with the learned potential PET-MAD (101 atoms): 2,217 s on 16 vCPUs (AMD EPYC).", "rev-vdW-DF2 search for a saddle and its ends in our DFT code, with the learned potential PET-MAD choosing the steps (101 atoms): 1,010 s on 16 vCPUs (Intel Xeon).", "r²SCAN+rVV10 single point on a slab in our DFT code, with a search for lower electronic states, 2 runs (93 to 101 atoms): 116 to 275 s each on 16 vCPUs (AMD EPYC, Intel Xeon).", "optB88-vdW single point on a slab in our DFT code, with a search for lower electronic states, 2 runs (93 to 101 atoms): 39 to 85 s each on 16 vCPUs (AMD EPYC, Intel Xeon).", "RPBE single point on a slab in our DFT code, with a search for lower electronic states, 2 runs (93 to 101 atoms): 47 to 70 s each on 16 vCPUs (AMD EPYC).", "rev-vdW-DF2 force constants of an adsorbate by finite differences in our DFT code, 2 runs (101 atoms): 519 to 1,102 s each on 16 vCPUs (AMD EPYC, Intel Xeon)."]}